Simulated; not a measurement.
{"formula": "ZnMnO(AsO4)", "space_group": "Pnma", "property": "orbital make-up of the electronic states", "method": {"name": "r²SCAN+U (U = 1.7 eV on Mn), with Löwdin's projections of the states", "program": "our DFT code", "known_error": "In our tests on eleven compounds of Cr to Ni, VASP's U, which acts on other orbitals than our DFT code's, gave the d states 1 to 9 points more of the valence edge, in one made the lowest empty state another band's, and moved the d states' centre up by up to 0.4 eV and the anion's p down by up to 0.6 in the five where those were compared, while another choice of orbitals often changes a share by 10 to 60% of itself."}, "notes": ["Our DFT code projects the states on free atoms' orbitals, made orthogonal by Löwdin's method, and our own script averages over energy, so counts and shares are approximate.", "A shell's centre is the mean energy of the middle 80% of its filled states, over all its element's atoms, and its marks are the means around their 10% and 90% points. Its count includes its share of the bonds, so a formally empty shell has one too.", "What a shell has below the lowest energy that is counted, as in the 2s bands of N, O and F, is left out, so its count can be short.", "In our tests against measurement (in arXiv:1505.05245 and arXiv:2007.11150), r²SCAN put the d states of Zn and Cd 1.6 to 3.2 eV too high.", "Energies are from the valence-band top, and states are counted down to −12 eV, or −17 for Zn 3d and As 4s. A shell may have gaps between its marks, so its centre is a mean and needn't be a level. Weight in a distant band can pull a mark far out, and the centre too.", "The U lowers the filled states of the shell that it acts on and raises the empty ones, so these figures depend on its size.", "The shares of the highest filled and the lowest empty state are means over any states that are degenerate with them. Those within 0.3 eV can differ, since a flatter band nearby can outweigh that state.", "The rest of the states lies in shells that aren't named, such as most elements' outer s, or in no orbital, as between the atoms. Most metals' empty p shells aren't projected on, so their neighbours' counts and shares take in part of that weight.", "The remaining notes are on the crystal's structure and ground state.", "In our tests on oxides, the gap in r²SCAN with a U missed measured ones by 0.5 eV on average, and was about as often too wide as too narrow.", "r²SCAN+U can choose the wrong magnetic order, or give one to a crystal that really has none."], "caution": "The crystal's structure or ground state is in some doubt; see the notes after the results.", "structure": {"cell": {"a": 8.028, "b": 6.121, "c": 8.261}, "sites": [["Zn", "4c", 0.0161, 0.25, 0.3066], ["Mn", "4a", 0, 0, 0], ["As", "4c", 0.3552, 0.25, 0.8327], ["O", "4c", 0.0103, 0.25, 0.5323], ["O", "4c", 0.1651, 0.25, 0.9178], ["O", "4c", 0.4012, 0.25, 0.4052], ["O", "8d", 0.128, 0.5227, 0.2153]], "relaxed_in": "r²SCAN+U (U = 1.7 eV on Mn)", "starting_structure": "a calculated one from the Materials Project"}, "values": {"filled_shells": {"Zn 3d": {"electrons_per_atom": 9.9, "centre_eV": -5.4, "lower_mark_eV": -6.5, "upper_mark_eV": -3.3}, "Mn 3d": {"electrons_per_atom": 4.9, "centre_eV": -3.82, "lower_mark_eV": -6.2, "upper_mark_eV": -1.2}, "As 4s": {"electrons_per_atom": 0.5, "centre_eV": -10.13, "lower_mark_eV": -10.3, "upper_mark_eV": -7.3}, "As 4p": {"electrons_per_atom": 1.2, "centre_eV": -6.2, "lower_mark_eV": -7.4, "upper_mark_eV": -3.3}, "O 2p": {"electrons_per_atom": 5.1, "centre_eV": -3.85, "lower_mark_eV": -7.3, "upper_mark_eV": -1.7}}, "shares_within_0.3_eV_of_the_valence_band_top_percent": {"O 2p": 54, "Mn 3d": 42, "As 4p": 1, "the rest": 3}, "shares_within_0.3_eV_of_the_conduction_band_bottom_percent": {"Mn 3d": 51, "O 2p": 36, "As 4s": 1, "As 4p": 1, "the rest": 10}, "shares_of_the_highest_filled_state_percent": {"O 2p": 57, "Mn 3d": 41, "the rest": 2}, "shares_of_the_lowest_empty_state_percent": {"Mn 3d": 53, "O 2p": 30, "As 4p": 3, "As 4s": 2, "the rest": 12}, "other_spins_edge_below_the_valence_band_top_eV": 1.36, "other_spins_edge_above_the_conduction_band_bottom_eV": 1.23, "top_and_bottom_have_opposite_spins": false}, "ground_state": {"method": "r²SCAN+U", "program": "our DFT code", "energy_above_hull_meV_per_atom": 26, "magnetic_order": "ferromagnetic"}, "notes_on_the_results": {"notes": ["The remaining notes are on the crystal's structure and ground state.", "The crystal's relaxation began in space group P2_12_12_1 with 32 atoms in the primitive cell, and ended within 0.03 Å of the higher symmetry of space group Pnma.", "The gap depends on the magnetic order: on the k-points of the final runs in r²SCAN+U, an order with opposed spins at +1.5 meV per Mn has a gap about 0.4 eV wider than the given order's.", "The electrons with a U may settle in several states, and this is the lowest that a search found in this cell."]}, "run_times": {"this_property": ["Our DFT code, r²SCAN+U single point with density of states (32 atoms, 36 k-points, 441-point k-mesh for the density of states, spin-polarised): 3.5 min on 16 vCPUs (AMD EPYC)."]}}